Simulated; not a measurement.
{"formula": "MgZrAs2", "space_group": "R-3m", "property": "relaxed structure and formation energy", "method": {"name": "r²SCAN", "program": "dft", "known_error": "On compounds other than oxides and halides in our tests, it missed measured formation enthalpies by 0.06 eV per atom and volumes by 1.6% on average. Its competing phases and elements may have used any of our builds. Put on one zero, their energies agreed within 0.13 meV per atom in nine of ten, but about one magnetic run in fifty ended in another state."}, "notes": ["A learned potential took the relaxation's first steps, and DFT finished it. No distortion of lower symmetry was looked for, except any that an order of spins or orbitals brings, so the crystal may be unstable against one.", "The hull is built from a list of measured and predicted phases of these elements, in the same method. Most of those were relaxed by a learned potential and then loosely by DFT, which in a few left the potential's cell as it was.", "In our tests the cohesive energies of 22 transition metals missed by 0.4 eV per atom on average, and a compound carries its elements' errors in proportion.", "The states at the Fermi level are averaged over about 0.1 eV.", "The formation energy is relative to hcp Mg, ω-Zr (lower in r²SCAN than its usual form) and black As (not its usual form).", "Our list of phases has no other structure of this formula, so none was compared."], "structure": {"cell": {"a": 3.875, "c": 19.231}, "sites": [["Mg", "3a", 0, 0, 0], ["Zr", "3b", 0, 0, 0.5], ["As", "6c", 0, 0, 0.249]], "relaxed_in": "r²SCAN", "before_relaxation": {"source": "a calculated one from the Alexandria database", "space_group": "R-3m", "cell": {"a": 3.883, "c": 19.381}, "sites": [["Mg", "3a", 0, 0, 0], ["Zr", "3b", 0, 0, 0.5], ["As", "6c", 0, 0, 0.2492]]}}, "values": {"formation_energy_eV_per_atom": -0.979, "energy_above_hull_meV_per_atom": 35, "cohesive_energy_eV_per_atom": 4.26, "band_gap_eV": 0.0, "states_at_fermi_level_per_eV_per_atom": 0.17, "unenhanced_sommerfeld_coefficient_mJ_per_K2_per_mol_of_atoms": 0.39, "density_g_per_cm3": 5.29, "volume_Å3_per_atom": 20.84, "magnetic_order": "none", "dimensions_of_bonding": 3, "is_polar": false, "nearest_neighbours_Å": {"Zr–As": 2.74, "Mg–As": 2.76}, "neighbours": {"Mg": "6 As at 2.76 Å [MgAs₆ octahedron]", "Zr": "6 As at 2.74 Å [ZrAs₆ octahedron]", "As": "3 Zr at 2.74 Å and 3 Mg at 2.76 Å"}, "shortest_distances_of_other_pairs_Å": {"Mg–Mg": 3.87, "Zr–Zr": 3.87, "Mg–Zr": 3.91}, "lowest_mixture_of_other_formulas": [{"formula": "Mg3As2", "space_group": "Ia-3", "share_of_atoms": 0.417, "formation_energy_eV_per_atom": -0.794, "structure_is_from": "the Materials Project"}, {"formula": "ZrAs", "space_group": "P6_3/mmc", "share_of_atoms": 0.333, "formation_energy_eV_per_atom": -1.332, "structure_is_from": "the Materials Project"}, {"formula": "ZrAs2", "space_group": "Pnma", "share_of_atoms": 0.25, "formation_energy_eV_per_atom": -0.959, "structure_is_from": "the Materials Project"}], "energy_above_that_mixture_meV_per_atom": 35}, "notes_on_the_results": {"notes": ["Through its 6 As, Mg shares edges with 6 Mg and 6 Zr, and corners with 6 Zr. Through its 6 As, Zr shares edges with 6 Mg and 6 Zr, and corners with 6 Mg.", "No moments survive from a start with parallel spins.", "Its electrons could fill whole bands, but these overlap the next by at least 0.79 eV."]}, "run_times": {"relaxation_and_ground_state": ["The learned potential PET-MAD, first guess at the structure, which DFT may not use (4 atoms): 12 s on 4 vCPUs (AMD EPYC).", "r²SCAN single point, 3 runs (4 atoms): from 4 s (108 k-points, spin-polarised) to 10 s (400 k-points, spin-polarised, light settings) on 4 vCPUs (AMD EPYC), summing to 20 s.", "r²SCAN relaxation (4 atoms, 500 k-points, 5 steps): 13 s on 4 vCPUs (AMD EPYC).", "r²SCAN relaxation (4 atoms, 2,916 k-points, 4 steps): 13 s on 16 vCPUs (AMD EPYC).", "r²SCAN single point with band energies (4 atoms, 500 k-points, bands at 300 k-points): 8 s on 4 vCPUs (AMD EPYC).", "Together these used 7.0 vCPU-minutes."]}}